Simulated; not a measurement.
{"formula": "NaGdSe2", "space_group": "R-3m", "property": "refractive index and optical absorption", "method": {"name": "r²SCAN+rVV10 by independent particles, moved to HSE06's gap, without excitons, local fields, phonons or spin–orbit coupling", "program": "dft", "known_error": "We have no test on magnets, and in our tests on 54 other crystals with direct gaps over 1.2 eV, it missed the refractive index measured below the gap by 3% on average."}, "notes": ["In a magnet one shift for all transitions is crude, and those within an ion's own shell, which colour many such crystals, are missing. r²SCAN+rVV10 misplaces the f levels of Gd, so the transitions from or to them are unreliable.", "The onsets share the error of HSE06's gap. In our tests on 150 semiconductors to which it gave 1 to 4 eV, HSE06 missed the measured gap by 0.3 eV on average, and was up to about 1 eV too narrow in ionic ones.", "The remaining notes are on the crystal's structure and ground state.", "The gap in r²SCAN+rVV10 is typically 20 to 30% too narrow, by our tests.", "r²SCAN+rVV10 can choose the wrong magnetic order, or give one to a crystal that really has none."], "caution": "Some of these results are doubtful; see the notes after them.", "structure": {"cell": {"a": 4.155, "c": 20.582}, "sites": [["Na", "3a", 0, 0, 0], ["Gd", "3b", 0, 0, 0.5], ["Se", "6c", 0, 0, 0.2451]], "relaxed_in": "r²SCAN+rVV10", "starting_structure": "a calculated one from the Materials Project"}, "values": {"refractive_index_at_long_wavelengths": 2.4, "electronic_permittivity": 5.75, "refractive_index_at_589_nm": 2.57, "refractive_index_at_589_nm_by_polarisation": {"across c": 2.64, "along c": 2.44}, "birefringence_at_long_wavelengths": 0.141, "birefringence_at_589_nm": 0.199, "abbe_number": null, "onset_of_direct_absorption_at_1_per_μm_eV": 3.04, "onset_above_band_gap_eV": 0.39, "onset_of_direct_absorption_at_10_per_μm_eV": 3.47, "direct_absorption_at_589_nm_per_μm": 0, "efficiency_of_an_ideal_solar_cell_0.5_μm_thick_by_direct_absorption_percent": 5.3}, "ground_state": {"method": "r²SCAN+rVV10", "program": "dft", "energy_above_hull_meV_per_atom": 0, "magnetic_order": "antiferromagnetic"}, "notes_on_the_results": {"notes": ["Every transition is moved up by 0.42 eV, which makes the least direct gap 2.64 eV, as in HSE06. That is also its band gap.", "The transition across r²SCAN+rVV10's least direct gap is weak: its Kane energy 2|p|²/m is 0.24 eV, as a mean over polarisations (0.35 across c and 0.03 along c). That is summed over the 2 transitions within about 0.03 eV of the lowest. The first transition at that point whose mean Kane energy is 1 eV or more lies 0.85 eV higher.", "Direct absorption that is under 1 per μm, but can still matter in a thick piece, begins at the least direct gap of 2.64 eV.", "Some polarisation reaches 1 per μm at 2.83 eV, and at 3.29 eV all of them do, a spread of 0.46 eV. By axis, it is first reached at 2.98 eV across c and 3.21 eV along c.", "Up to 10 eV, the mean ε₂, smoothed, has peaks of 7.3 at 3.7 eV, 8.2 at 4.1 eV and 8.7 at 6.5 eV.", "The mean index rises by 0.1681 from 656 to 486 nm, for an Abbe number of 9.4, which doesn't count, since the crystal absorbs at or near those wavelengths.", "Sunlight (AM1.5G) offers 4.6 mA/cm² above the band gap of 2.64 eV, of which a film 500 nm thick on a mirror, with no reflection at its front, absorbs 2.5. With only the radiative loss of a perfect absorber with that gap, a film's efficiency would be 5.3%.", "The order of its spins splits polarisations that the given structure makes alike, so the spread of the onsets is unsure, and the birefringence may owe something to that order."]}, "run_times": {"this_property": ["HSE06 single point with band energies (8 atoms, 45 k-points, bands at 8 k-points, spin-polarised): 33 s on 16 vCPUs (AMD EPYC).", "PBEsol+U single point (8 atoms, 12 k-points, spin-polarised): 6 s on 4 vCPUs (AMD EPYC).", "HSE06 single point (8 atoms, 45 k-points, spin-polarised): 70 s on 16 vCPUs (AMD EPYC).", "r²SCAN+rVV10 single point with independent-particle optics, 2 runs (8 atoms, 196 k-points, spin-polarised): 27 s (1 k-point for the optics, 39 empty bands) and 5.8 min (62 empty bands) on 16 vCPUs (AMD EPYC).", "Together these used 2.1 vCPU-hours."]}}